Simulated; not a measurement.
{"formula": "V3SeI7", "space_group": "P1", "property": "magnetic ordering temperature, exchange couplings and magnons", "method": {"name": "r²SCAN+U+rVV10 (U = 1 eV on V) fit to collinear orders' energies, with a classical Monte Carlo", "program": "The DFT code and UppASD 6.0.2", "known_error": "On oxides and fluorides with a U it was mostly too low, and came within a quarter of the measured ordering temperature for 7 of 9 in our first test but only 1 of 11 in a second, where it gave 0.1 to 2 times the measured one, and it was far too high for a ferromagnetic iodide."}, "notes": ["These values belong to the calculated collinear order, which may well not be the real one, and another order would have others.", "The couplings are from the energies of collinear orders, with the relaxed crystal held. 22 runs were made, in cells of up to 44 atoms. The k-meshes have 18 to 36 points.", "The Curie–Weiss temperature is much rougher than an ordering temperature, and can have the wrong sign where couplings compete.", "A coupling's neighbours are the number of such pairs that an atom of its first site has, on average.", "With the same couplings, quantum spins S would have mean-field and Curie–Weiss temperatures (S + 1)/S times as large as these classical ones.", "With a U the couplings and magnons may still be too strong. Classical spins order too low, which can hide that in the temperature.", "An element's sites are numbered as they come in the structure.", "The values leave out spin–orbit coupling.", "The remaining notes are on the crystal's structure and ground state.", "In our tests on five chlorides and bromides, the gap in r²SCAN with a U was up to 1.5 eV too narrow.", "With spin–orbit coupling a gap in r²SCAN+U+rVV10 is usually too narrow, so it needn't be nearer the real one than the gap without.", "r²SCAN+U+rVV10 can choose the wrong magnetic order, or give one to a crystal that really has none.", "With a U, an order of the d orbitals can distort a crystal far more than it really does."], "caution": "Some of these results are doubtful; see the notes after them.", "structure": {"cell": {"a": 6.594, "b": 7.835, "c": 7.887, "alpha": 60.44, "beta": 89.31, "gamma": 89.41}, "sites": [["V", "1a", 0, 0, 0], ["V", "1a", 0.0056, 0.4836, 0.5144], ["V", "1a", 0.0139, 0.4768, 0.9932], ["Se", "1a", 0.2062, 0.3265, 0.8336], ["I", "1a", 0.2371, 0.8218, 0.3329], ["I", "1a", 0.2397, 0.8216, 0.8426], ["I", "1a", 0.2432, 0.3218, 0.3387], ["I", "1a", 0.7523, 0.1589, 0.1676], ["I", "1a", 0.7555, 0.6511, 0.6709], ["I", "1a", 0.7572, 0.1573, 0.6762], ["I", "1a", 0.76, 0.6537, 0.1702]], "relaxed_in": "r²SCAN+U+rVV10 (U = 1 eV on V)", "starting_structure": "a calculated one, made by putting other elements into a structure from the Materials Project or the Crystallography Open Database and relaxing it with the learned potential PET-OMat"}, "values": {"curie_temperature_K": 62, "mean_field_temperature_K": 138, "curie_weiss_temperature_K": 136, "model_keeps_the_order": true, "magnon_bandwidth_meV": 65, "spin_wave_stiffness_meV_Å2": 52, "exchange_stiffness_pJ_per_m": 0.35, "mean_spins_with_what_they_induce_μB": {"V1": 2.0, "V2": 2.0, "V3": 2.0}, "chief_couplings": [{"pair": "V1–V3", "distance_Å": 3.71, "neighbours": 1, "J_meV": 3.0}, {"pair": "V1–V3", "distance_Å": 4.13, "neighbours": 1, "J_meV": 4.8}, {"pair": "V1–V3", "distance_Å": 6.82, "neighbours": 1, "J_meV": 0.8}, {"pair": "V1–V3", "distance_Å": 6.91, "neighbours": 1, "J_meV": 1.0}, {"pair": "V2–V3", "distance_Å": 3.75, "neighbours": 1, "J_meV": 18.4}, {"pair": "V2–V3", "distance_Å": 4.14, "neighbours": 1, "J_meV": 5.5}, {"pair": "V2–V3", "distance_Å": 6.77, "neighbours": 1, "J_meV": 0.9}, {"pair": "V1–V2", "distance_Å": 3.84, "neighbours": 1, "J_meV": 6.7}, {"pair": "V1–V2", "distance_Å": 4.08, "neighbours": 1, "J_meV": 11.0}, {"pair": "V1–V1", "distance_Å": 6.59, "neighbours": 2, "J_meV": 0.6}]}, "ground_state": {"method": "r²SCAN+U+rVV10", "program": "dft", "energy_above_hull_meV_per_atom": 56, "magnetic_order": "ferromagnetic", "kind_of_order_is_decided_in_this_method": false}, "notes_on_the_results": {"notes": ["They are fitted to E = −Σ J e·e over pairs of unit vectors, so a positive J favours parallel spins. There are 16 couplings, out to 7.5 Å, which take in those of longer bonds. Of the couplings, 6 are too small to tell from none, and taken as none. The fit misses the energies by 0.38 meV per spin, where those energies span 29 meV per spin. With only 7 of the couplings it misses by 0.75, so the others may be standing in for something else, and the results are rough.", "All of one atom's couplings add up to: V1 +28.4, V2 +42.5, V3 +34.3 meV.", "In the model this order is stable against every small turn, so no spiral, canting or other order lies lower.", "The magnons are from linear spin-wave theory without anisotropy. Their stiffness is the geometric mean of three principal values that run from 8.6 to 180 meV Å².", "The remaining notes are on the crystal's structure and ground state.", "The crystal's relaxation began in space group P3m1 with 11 atoms in the primitive cell, and didn't keep that symmetry.", "Relaxing the crystal in its magnetic order failed or led to another order, so its structure is not its own minimum."]}, "run_times": {"this_property": ["r²SCAN+U+rVV10 single point, 22 runs (spin-polarised): from 67 s to 5.3 min (both of those: 44 atoms, 18 k-points) on 16 vCPUs, summing to 57 min.", "UppASD, classical Heisenberg Monte Carlo temperature scan with the model's ground state and spin waves (6 spins and 20 couplings per cell, supercells of some thousands of spins): 19 s on 16 vCPUs (AMD EPYC).", "Together these used 15 vCPU-hours."]}}